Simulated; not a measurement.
{"formula": "LiFe(SO4)(OH)", "space_group": "P2_1/c", "property": "band gap and magnetic moments under pressure", "method": {"name": "r²SCAN+U (U = 2.5 eV on Fe), from cells of slightly less and more volume with the shape and atoms relaxed, at 0 K", "program": "dft", "known_error": "In our tests of r²SCAN on nine mostly stiff crystals without moments, the gap's dE/d ln V was on average 1.0 eV from the measured one and its dE/dP 7 meV per GPa, though a soft crystal's error per GPa can be many times that, and those tests say nothing of a magnet's slopes."}, "notes": ["The remaining notes are on the crystal's structure and ground state.", "In our tests on oxides, the gap in r²SCAN with a U missed measured ones by 0.5 eV on average, and was about as often too wide as too narrow.", "r²SCAN+U can choose the wrong magnetic order, or give one to a crystal that really has none."], "caution": "Some of these results are doubtful; see the notes after them.", "values": {"gap_slope_with_pressure_meV_per_GPa": -1.4, "gap_slope_with_log_volume_eV": 0.07, "least_direct_gap_slope_with_log_volume_eV": 0.09, "log_moment_slope_with_log_volume": 0.04, "hydrostatic_bulk_modulus_GPa": 51.1}, "structure": {"cell": {"a": 9.567, "b": 5.501, "c": 7.393, "beta": 109.41}, "sites": [["Li", "4e", 0.0794, 0.0697, 0.3196], ["Fe", "4e", 0.4442, 0.2371, 0.3723], ["H", "4e", 0.3286, 0.0042, 0.5922], ["S", "4e", 0.2083, 0.5656, 0.5109], ["O", "4e", 0.0949, 0.077, 0.8648], ["O", "4e", 0.1576, 0.6824, 0.0138], ["O", "4e", 0.237, 0.0491, 0.2016], ["O", "4e", 0.3494, 0.5636, 0.4649], ["O", "4e", 0.4273, 0.0755, 0.6258]], "relaxed_in": "r²SCAN+U (U = 2.5 eV on Fe)", "starting_structure": "a measured one from the Crystallography Open Database"}, "ground_state": {"method": "r²SCAN+U", "program": "dft", "energy_above_hull_meV_per_atom": 0, "band_gap_eV": 3.54, "magnetic_order": "antiferromagnetic"}, "notes_on_the_results": {"notes": ["With 2% less and more volume (steps of 0.02 in ln V), and the shape and atoms relaxed, in the same magnetic order, the pressure changes by +1.06 and −0.98 GPa, which is a bulk modulus of 51.1 GPa. Each 1% of volume changes a by 0.62%, b by 0.21% and c by 0.34%, and the angles too.", "The r²SCAN+U gap changes by −1 meV when squeezed and by +2 meV when stretched, so dE/d ln V is 0.07 eV and dE/dP is −1.4 meV per GPa.", "The least direct gap changes by −2 meV when squeezed and by +2 meV when stretched, so its dE/d ln V is 0.09 eV and its dE/dP is −1.7 meV per GPa.", "The integral of the spin density's size, which is 0.43 μB per atom, changes by −0.07% when squeezed and by +0.07% when stretched, so d ln m/d ln V is 0.04.", "A slope of under 1 eV in the volume is within the method's error, so even its sign is unsure."]}, "run_times": {"this_property": ["r²SCAN+U relaxation in a fixed cell, 7 runs (36 atoms, 100 k-points, spin-polarised): from 1.9 min (5 steps) to 3.9 min (6 steps) on 16 vCPUs (AMD EPYC), summing to 17 min.", "r²SCAN+U single point with band energies, 3 runs (36 atoms, 100 k-points, spin-polarised): from 54 s (bands at 46 k-points) to 67 s (bands at 81 k-points) on 16 vCPUs (AMD EPYC), summing to 3.0 min.", "Together these used 5.4 vCPU-hours."]}}